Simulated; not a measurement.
{"formula": "Sr2ZnN2", "space_group": "I4/mmm", "property": "refractive index and optical absorption", "method": {"name": "r²SCAN by independent particles, moved to HSE06's gap, without excitons, local fields, phonons or spin–orbit coupling", "program": "dft", "known_error": "In our tests on 54 crystals with direct gaps over 1.2 eV, it missed the refractive index measured below the gap by 3% on average, while Abbe numbers were about a quarter too high, and absorption near the edge was often only half the measured."}, "notes": ["The onsets share the error of HSE06's gap. In our tests on 150 semiconductors to which it gave 1 to 4 eV, HSE06 missed the measured gap by 0.3 eV on average, and was up to about 1 eV too narrow in ionic ones.", "The remaining notes are on the crystal's structure and ground state.", "The gap in r²SCAN is typically 20 to 30% too narrow, by our tests."], "caution": "Some of these results are doubtful; see the notes after them.", "structure": {"cell": {"a": 3.853, "c": 12.778}, "sites": [["Sr", "4e", 0, 0, 0.3415], ["Zn", "2a", 0, 0, 0], ["N", "4e", 0, 0, 0.1424]], "relaxed_in": "r²SCAN", "starting_structure": "a measured one from the Crystallography Open Database"}, "values": {"refractive_index_at_long_wavelengths": 2.36, "electronic_permittivity": 5.59, "refractive_index_at_589_nm": 2.69, "refractive_index_at_589_nm_by_polarisation": {"across c": 2.33, "along c": 3.3}, "birefringence_at_long_wavelengths": 0.54, "birefringence_at_589_nm": 0.972, "abbe_number": null, "onset_of_direct_absorption_at_1_per_μm_eV": 2.24, "onset_above_band_gap_eV": 0.57, "onset_of_direct_absorption_at_10_per_μm_eV": 2.59, "direct_absorption_at_589_nm_per_μm": 0.041, "efficiency_of_an_ideal_solar_cell_0.5_μm_thick_by_direct_absorption_percent": 12.8}, "ground_state": {"method": "r²SCAN", "program": "dft", "energy_above_hull_meV_per_atom": 0, "magnetic_order": "none"}, "notes_on_the_results": {"notes": ["Every transition is moved up by 0.53 eV, which makes the least direct gap 1.67 eV, as in HSE06. That is also its band gap.", "The transition across r²SCAN's least direct gap, at Γ, is forbidden or nearly so: its Kane energy 2|p|²/m is under 0.01 eV. The first transition at that point whose mean Kane energy is 1 eV or more lies 0.84 eV higher.", "Direct absorption that is under 1 per μm, but can still matter in a thick piece, begins at the least direct gap of 1.67 eV.", "Some polarisation reaches 1 per μm at 2.23 eV, and at 2.52 eV all of them do, a spread of 0.30 eV. By axis, it is first reached at 2.52 eV across c and 2.23 eV along c.", "Up to 9 eV, the mean ε₂, smoothed, has peaks of 10 at 4.0 eV, 7.1 at 5.6 eV and 3.8 at 8.4 eV.", "Light of 589 nm lies above the direct gap, so the index there is the real part of a complex one, which we haven't tested and which can change fast with the wavelength. The mean index rises by 0.2899 from 656 to 486 nm, for an Abbe number of 5.8, which doesn't count, since the crystal absorbs at or near those wavelengths.", "Sunlight (AM1.5G) offers 23.4 mA/cm² above the band gap of 1.67 eV, of which a film 500 nm thick on a mirror, with no reflection at its front, absorbs 10.3. With only the radiative loss of a perfect absorber with that gap, a film's efficiency would be 12.8%."]}, "run_times": {"this_property": ["HSE06 single point with band energies (5 atoms, 147 k-points, bands at 3 k-points): 14 s on 16 vCPUs (AMD EPYC).", "r²SCAN single point with independent-particle optics, 2 runs (5 atoms, 200 k-points): 11 s (1 k-point for the optics, 18 empty bands) and 14 s (30 empty bands) on 4 vCPUs.", "Together these used 5.4 vCPU-minutes."]}}